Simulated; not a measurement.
{"formula": "KMgP3O9", "space_group": "P-6c2", "property": "lattice thermal conductivity", "of": {"temperature_K": 300}, "method": {"name": "harmonic phonons by finite displacements in r²SCAN", "program": "Our DFT code for the forces and phonopy 4.13 for the interpolation, with our own scripts for the force constants and sums", "known_error": "In our tests of r²SCAN, 11 of 136 crystals with a measured structure had an imaginary mode, and in 7 crystals whose lowest mode was at 20i to 73i cm⁻¹, VASP's lay within 9 cm⁻¹ of it."}, "notes": ["The remaining notes are on the crystal's structure and ground state.", "A real form can lie above another if it is made at high pressure or temperature. DFT can also misrank two forms, as r²SCAN puts rutile above anatase, and hcp Co above bcc.", "The gap in r²SCAN is typically 20 to 30% too narrow, by our tests."], "caution": "Some of these results are doubtful; see the notes after them.", "structure": {"cell": {"a": 6.623, "c": 9.822}, "sites": [["K", "2a", 0, 0, 0], ["Mg", "2c", "1/3", "2/3", 0], ["P", "6k", 0.4416, 0.049, 0.25], ["O", "6k", 0.4275, 0.2839, 0.25], ["O", "12l", 0.0741, 0.4115, 0.12]], "relaxed_in": "r²SCAN", "starting_structure": "a measured one from the Crystallography Open Database"}, "values": {"conductivity_W_per_m_K": null}, "ground_state": {"method": "r²SCAN", "program": "our DFT code", "energy_above_hull_meV_per_atom": 6, "magnetic_order": "none"}, "notes_on_the_results": {"notes": ["No conductivity was calculated, since the Boltzmann equation needs every phonon to be real.", "There are imaginary modes at 1 of the 4 wavevectors that were calculated. The lowest calculated mode is 26i cm⁻¹ at M. It has 84% of its kinetic energy on O and 12% on K. O moves furthest. So the crystal would distort at 0 K, unless zero-point motion prevents it. Heat can make such a structure stable, which harmonic phonons can't show.", "The remaining notes are on the crystal's structure and ground state.", "The crystal lies 6 meV per atom above another structure of this formula, one from our own calculations in space group R3."]}, "run_times": {"this_property": ["Our DFT code, r²SCAN single point (28 atoms, 48 k-points): 15 s on 4 vCPUs (AMD EPYC).", "Our DFT code, r²SCAN single point, 71 runs: from 11 s (28 atoms, 48 k-points) to 28 s (56 atoms, 24 k-points) on 16 vCPUs (AMD EPYC), summing to 22 min.", "Our DFT code, r²SCAN DFPT permittivity and Born charges with their ground state (28 atoms, 48 k-points, further k-points of its own for the field's response): 17 s on 16 vCPUs (AMD EPYC).", "phonopy, phonon spectrum and thermal properties from given force constants (28 atoms): 6 s on 4 vCPUs (AMD EPYC).", "phonopy, phonon density of states from given force constants (28 atoms): 3 s on 4 vCPUs (AMD EPYC).", "Together these used 6.1 vCPU-hours."]}}